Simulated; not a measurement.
{"formula": "Cs2Hg3Sn2S8", "space_group": "P-1", "property": "dielectric response", "method": {"name": "r²SCAN perturbation theory for the field, and r²SCAN+rVV10 finite displacements for the vibrations, at 0 K", "program": "dft", "known_error": "In our tests against measurements, in r²SCAN, electronic permittivities of main-group and closed-shell compounds were typically 4% too high (65 crystals), and static ones under 20 were 4% off (85, mostly measured at room temperature)."}, "notes": ["The indices and the reflectance, at normal incidence, hold well below the gap and above the vibrations, and the polarisability is by Clausius and Mossotti's relation. A single permittivity is a mean over directions, and the single index and the reflectance follow from the mean electronic permittivity. The principal indices are listed lowest first, and the birefringence is their spread.", "Tensors have x along a and y in the plane of a and b, and a Born tensor is that of the atom at its site's listed position, with a row for each direction of the field. An element's sites are numbered in the structure's order.", "The listed frequencies are harmonic, at Γ and transverse, with each degenerate set given once. Stability away from Γ wasn't calculated.", "The values leave out spin–orbit coupling.", "The remaining notes are on the crystal's structure and ground state.", "The gap in r²SCAN+rVV10 is typically 20 to 30% too narrow, by our tests."], "structure": {"cell": {"a": 6.818, "b": 7.895, "c": 9.124, "alpha": 107.66, "beta": 92.71, "gamma": 109.44}, "sites": [["Cs", "2i", 0.3877, 0.5423, 0.7524], ["Hg", "1a", 0, 0, 0], ["Hg", "2i", 0.1652, 0.9135, 0.622], ["Sn", "2i", 0.2432, 0.8328, 0.2379], ["S", "2i", -0.0068, 0.6987, -0.0036], ["S", "2i", 0.1662, 0.6364, 0.3982], ["S", "2i", 0.2272, 0.1362, 0.3842], ["S", "2i", 0.4245, 0.1385, 0.8507]], "relaxed_in": "r²SCAN+rVV10", "starting_structure": "a calculated one from the Materials Project"}, "values": {"static_permittivity": 11.0, "electronic_permittivity": 5.08, "ionic_permittivity": 5.94, "refractive_index": 2.25, "principal_refractive_indices": [2.167, 2.25, 2.341], "birefringence": 0.175, "reflectance_below_the_gap": 0.148, "electronic_polarisability_Å3_per_formula_unit": 59.9, "static_permittivity_tensor": [[12.9, -1.4, -0.7], [-1.4, 8.33, -1.56], [-0.7, -1.56, 11.8]], "electronic_permittivity_tensor": [[5.44, -0.18, -0.03], [-0.18, 4.74, -0.02], [-0.03, -0.02, 5.06]], "born_charges_e": [{"site": "Cs", "mean": 1.42, "tensor": [[1.37, 0.06, -0.01], [0.02, 1.52, 0.05], [0, 0.14, 1.38]]}, {"site": "Hg1", "mean": 1.66, "tensor": [[1.43, -0.58, -0.22], [-0.43, 2.1, -0.51], [-0.15, -0.9, 1.45]]}, {"site": "Hg2", "mean": 1.98, "tensor": [[2.66, 0.07, 0.4], [-0.08, 1.08, 0.32], [-0.36, 0.41, 2.19]]}, {"site": "Sn", "mean": 2.96, "tensor": [[3.57, -0.32, -0.58], [-0.01, 2.18, -0.47], [0.64, -0.15, 3.13]]}, {"site": "S1", "mean": -1.65, "tensor": [[-1.7, 0.34, -0.46], [0.28, -1.54, 0.24], [-0.58, 0.17, -1.72]]}, {"site": "S2", "mean": -1.72, "tensor": [[-1.53, 0.14, 0.36], [0.14, -1.63, 0.15], [0.19, 0.23, -1.99]]}, {"site": "S3", "mean": -1.98, "tensor": [[-2.41, 0.55, 0.3], [0.23, -1.57, 0], [0.26, -0.05, -1.96]]}, {"site": "S4", "mean": -1.83, "tensor": [[-2.67, -0.56, 0.09], [-0.37, -1.08, -0.03], [-0.07, -0.3, -1.75]]}], "infrared_active_frequencies_cm-1": [31, 37, 44, 48, 52, 58, 77, 82, 86, 101, 123, 136, 142, 223, 257, 279, 328, 334, 347, 352, 355], "permittivity_that_each_adds": [0.7, 0.53, 0.07, 0.06, 0.05, 0.59, 0.98, 0.49, 0.55, 0.07, 0.01, 0.28, 0.45, 0.3, 0.16, 0.16, 0.18, 0.04, 0.11, 0.14, 0.03], "other_optical_frequencies_cm-1": [28, 33, 45, 47, 48, 51, 71, 76, 89, 98, 109, 128, 145, 231, 259, 286, 321, 326, 341, 344, 355], "highest_polar_longitudinal_frequency_cm-1": 371}, "ground_state": {"method": "r²SCAN+rVV10", "program": "dft", "energy_above_hull_meV_per_atom": 0, "magnetic_order": "none"}, "notes_on_the_results": {"notes": ["Of the 5.94 that the ions add to the mean permittivity, 0.98 comes from the vibration at 77 cm⁻¹ (kinetic energy 35% S, 28% Cs, 27% Sn and 10% Hg), 0.70 from that at 31 cm⁻¹ (82% Hg and 12% S) and 0.59 from that at 58 cm⁻¹ (63% Cs and 24% Hg). The polar vibrations' mean frequency, weighted by what each adds and taken over inverse squares, is 58 cm⁻¹.", "The lowest optical vibration's kinetic energy is 68% Hg and 13% Cs, and the highest one's 77% S and 14% Sn.", "The structure's symmetry forbids piezoelectricity."]}, "run_times": {"this_property": ["r²SCAN+rVV10 finite-difference Γ-point phonons with their ground state (15 atoms, 48 k-points): 2.7 min on 16 vCPUs (AMD EPYC).", "r²SCAN DFPT permittivity and Born charges with their ground state (15 atoms, 48 k-points, further k-points of its own for the field's response): 1.8 min on 16 vCPUs (Intel Xeon).", "Together these used 72 vCPU-minutes."]}}